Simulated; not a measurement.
{"formula": "Mg4SnSe6", "space_group": "Cc", "property": "point defect", "of": {"defect": "N on Se's site", "site": ["Se", "4a", 0.345, 0.2156, 0.5418]}, "method": {"name": "HSE06 supercell at one k-point, with the atoms held where r²SCAN+rVV10 left them after a search in PBEsol, and corrected for its size", "program": "VASP 6.6.1, with our DFT code for the band gap and the permittivities, and pydefect 0.10.1 for the correction", "known_error": "Only two deep acceptors' levels were checked, which were 0.06 and 0.13 eV deeper than measured; it binds localised holes less deeply than our study in r²SCAN, by up to 2 eV in the widest gaps."}, "notes": ["Only the nearest neighbours are listed, so longer bonds may be left out.", "The remaining notes are on the crystal's structure and ground state.", "The gap in r²SCAN+rVV10 is typically 20 to 30% too narrow, by our tests."], "caution": "Some of these results are doubtful; see the notes after them.", "structure": {"cell": {"a": 12.886, "b": 7.339, "c": 13.01, "beta": 108.16}, "sites": [["Mg", "4a", 0, 0.1007, 0], ["Mg", "4a", 0.1253, 0.1031, 0.7897], ["Mg", "4a", 0.152, 0.3814, 0.4848], ["Mg", "4a", 0.3499, 0.1494, 0.1223], ["Sn", "4a", 0.4153, 0.2772, 0.7435], ["Se", "4a", 0.0331, 0.2228, 0.5891], ["Se", "4a", 0.1172, 0.2661, 0.2883], ["Se", "4a", 0.1707, 0.266, 0.9825], ["Se", "4a", 0.3288, 0.0164, 0.8035], ["Se", "4a", 0.345, 0.2156, 0.5418], ["Se", "4a", 0.3928, 0.4018, 0.2919]], "relaxed_in": "r²SCAN+rVV10", "starting_structure": "a calculated one from the Alexandria database"}, "values": {"host_band_gap_eV": 2.68, "stable_charges": [1, -1], "transition_levels": [{"charges": "+1/-1", "above_valence_band_eV": 0.8, "below_conduction_band_eV": 1.88}]}, "ground_state": {"method": "r²SCAN+rVV10", "program": "our DFT code", "energy_above_hull_meV_per_atom": 100, "magnetic_order": "none"}, "notes_on_the_results": {"notes": ["Charges from +1 to −1 were calculated, in a supercell of 66 atoms whose images lie 12.8 Å apart. There, at one mean-value k-point, away from Γ, VASP relaxed eleven defect structures with PBEsol, and then, with r²SCAN+rVV10, the best at each charge that the defect held. A relaxation stops, often at its first step in the second functional, once it is predicted to gain under 4 meV more in the first or 8 meV in the second, and that gain is counted. One that runs out of steps may have up to 50 meV left. The size correction (after Kumagai and Oba) uses a static permittivity of 9.3 to 11.1 by axis. Of two sites it is on the one that is lowest at a charge of −1, by 0.93 eV in PBEsol. Its other charges were started only there, and on another site its levels may differ. Of the six sites that Se has, only three were calculated.", "VASP then ran HSE06 on four of the defect's structures and on the perfect cell, with the atoms held. Those are the states that were stable in r²SCAN or might become so, and the hybrid hasn't tested any other charge. The valence-band top is the perfect cell's highest level, moved by r²SCAN's step from its k-point to the true top, and the gap of 2.7 eV is HSE06's by our DFT code. These values leave out spin–orbit coupling, which narrows the ground state's gap by 0.07 eV.", "As the Fermi level rises through the gap, the defect's charge goes from +1 to −1. (+1/−1) lies 0.80 eV above the valence-band top and 1.88 eV below the conduction-band bottom. It takes more than one electron at once (negative U), and there the charge 0 lies 0.14 eV higher.", "Counting from the valence-band top, the study from r²SCAN+rVV10's energies, in the same gap, has (+1/0) at 0.74 eV; (0/−1) at 0.87 eV. That study's energy at a charge of 0 isn't plain r²SCAN's, whose self-interaction tends to spread a carrier. The trapped hole's energy is taken from its orbital, as calculated in the same structure without that carrier.", "At a charge of −1, it has 1 Sn at 2.05 Å and 3 Mg at 2.06 to 2.14 Å, where Se had 1 Sn at 2.54 Å and 3 Mg at 2.60 to 2.87 Å, and lies 0.3 Å off the site, and one Mg atom has moved 1.1 Å towards the defect's site. At a charge of +1, it has 1 Sn at 2.04 Å and 3 Mg at 2.09 to 2.14 Å, where Se had 1 Sn at 2.54 Å and 3 Mg at 2.60 to 2.87 Å, and one Mg atom has moved 1.4 Å towards the defect's site.", "With self-interaction taken out, the study in r²SCAN traps a hole 0.87 eV from the valence-band top, at a charge of 0. Methods can differ by half an eV or more on such a carrier, even on one structure.", "It didn't settle on every site, so a lower one may have been missed.", "HSE06 often makes so wide a gap too narrow, by a few tenths of an eV or, in the widest, by over 2 eV, so levels may lie further from one edge or both than is given, and one just inside the true gap may be missed."]}, "run_times": {"this_property": ["Our DFT code, r²SCAN single point (22 atoms, 18 k-points): 14 s on 4 vCPUs (AMD EPYC).", "Our DFT code, r²SCAN single point (22 atoms, 64 k-points): 22 s on 16 vCPUs (Intel Xeon).", "Our DFT code, r²SCAN single point with band energies, 4 runs (22 atoms): from 17 s (32 k-points, bands at 4 k-points) to 44 s (18 k-points, bands at 61 k-points) on 16 vCPUs (Intel Xeon), summing to 1.9 min.", "Our DFT code, HSE06 single point with band energies (22 atoms, 18 k-points, bands at 1 k-point): 2.5 min on 32 vCPUs (Intel Xeon).", "Our DFT code, r²SCAN DFPT Γ-point phonons, permittivity and Born charges with their ground state (22 atoms, 30 k-points, further k-points of its own for the field's response): 5.4 min on 16 vCPUs (Intel Xeon).", "pydefect, finite-size charge corrections, 21 runs: 2 to 5 s each on 4 vCPUs (Intel Xeon), summing to 61 s.", "Its runs, timed or not, include those on the perfect crystal, and the semilocal search for the defect's structures."]}}